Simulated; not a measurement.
{"formula": "UPdSb", "space_group": "P6_3/mmc", "property": "Mössbauer parameters", "of": {"nucleus": "121Sb"}, "method": {"name": "r²SCAN", "program": "dft", "known_error": "In our tests its isomer shifts missed 16 measured ones by 0.5 mm/s on average, and its quadrupole couplings missed 83 measured ones of various elements, three of them Sb's, by 10% in the median."}, "notes": ["The parameters are for atoms at rest. Velocities are for the γ ray of 37.13 keV. The coupling is eQVzz, for the ground level's tabulated quadrupole moment Q of −543 mb (Stone, IAEA, INDC(NDS)-0833, 2021).", "The hyperfine field rests on the calculated magnetic order, leaves out its orbital and dipolar parts, and isn't given as a value. At Sb in Pd₂MnSb it was 15% too large (Phys. Rev. C 13, OSTI 7362589).", "The isomer shift is against InSb, from the density at the nucleus by a straight line that is fitted to the measured shifts of 16 sites. In our tests that line put InSb itself at +0.47 mm/s, and not at zero. How well it ranks similar crystals hasn't been tested.", "Spin–orbit coupling is left out, which can move the gradients at and beside U and Sb. In our tests it moved some heavy elements' by next to nothing, and Bi's in Bi₂Se₃ by over half.", "The gradients are those of the magnetic state, whose order, uneven filling of the orbitals or slight distortion can give a site a gradient or an asymmetry that the structure's symmetry forbids.", "The remaining notes are on the crystal's structure and ground state.", "A real form can lie above another if it is made at high pressure or temperature. DFT can also misrank two forms, as r²SCAN puts rutile above anatase, and hcp Co above bcc.", "A partly filled 5f shell has several states in r²SCAN, and a calculation can end in one that is up to 0.1 eV per atom above the lowest, with another gap and another ranking of the magnetic orders. In our tests, r²SCAN's volumes for metals with moments on uranium ran from 4% too small to 7% too large.", "DFT can miss strong correlation in the 5f bands of uranium, so the real states at the Fermi level may be quite different.", "r²SCAN can give a metal moments that are too large, or that the real one lacks, and can choose the wrong order."], "caution": "The crystal's structure or ground state is in some doubt; see the notes after the results.", "structure": {"cell": {"a": 4.618, "c": 7.711}, "sites": [["U", "2a", 0, 0, 0], ["Pd", "2c", "1/3", "2/3", 0.25], ["Sb", "2d", "1/3", "2/3", 0.75]], "relaxed_in": "r²SCAN", "starting_structure": "a calculated one from the Materials Project"}, "values": {"sites": {"Sb": {"isomer_shift_mm_per_s": 2.03, "quadrupole_coupling_mm_per_s": 4.11, "Vzz_1e21_V_per_m2": -9.39, "asymmetry": 0.06, "Vzz_axis": "along c", "contact_hyperfine_field_T": null}}}, "ground_state": {"method": "r²SCAN", "program": "dft", "energy_above_hull_meV_per_atom": 29, "magnetic_order": "ferromagnetic", "kind_of_order_is_decided_in_this_method": false}, "notes_on_the_results": {"notes": ["At Sb the calculation gives a contact hyperfine field of −14.2 T, counted as positive along the crystal's net spin moment.", "By Löwdin's projections, Sb's valence shell holds 1.43 s and 3.65 p electrons, of which the p orbital along the axis of Vzz holds 1.29 electrons, and the two across it 1.18 each on average. These counts move charge from anions to cations, so they compare only between sites with like neighbours, and to about 0.03 electron. In our tests an imbalance of under 0.2 electron followed the gradient poorly. In a few test crystals an s electron was worth about −19 mm/s of shift, and a p electron +1.", "The remaining notes are on the crystal's structure and ground state.", "The crystal lies 29 meV per atom above another structure of this formula, one from our own calculations in space group P6_3mc.", "The ground state's moments on uranium are the spins alone, without the orbital moments that spin–orbit coupling brings. The real moments on uranium, and their order, may be quite different, and in many such metals they vanish.", "The magnetic order is undecided, since the states that were compared may fill their orbitals differently.", "A distortion to a lower symmetry strains the crystal by up to 0.8% and shifts atoms by up to 0.01 Å, which is averaged out in the structure that is given.", "Spin–orbit coupling takes the ground state's density of states at the Fermi level from 0.40 to 0.54 per eV per atom."]}, "run_times": {"this_property": ["r²SCAN single point with electric field gradients (12 atoms, 686 k-points, spin-polarised): 8.4 min on 32 vCPUs (AMD EPYC).", "r²SCAN single point with electric field gradients (12 atoms, 320 k-points, spin-polarised): 8.4 min on 16 vCPUs (AMD EPYC).", "r²SCAN single point (12 atoms, 432 k-points, spin-polarised): 7.2 min on 32 vCPUs (AMD EPYC).", "Together these used 11 vCPU-hours."]}}